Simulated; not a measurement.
{"material": "amorphous Ge₄₄In₁₁Se₂₇Te₁₈", "nominal_atomic_percent": {"Ge": 44.0, "In": 11.0, "Se": 27.0, "Te": 18.0}, "how_its_cells_were_made": "A learned potential (a NEP) cooled 6 melts of about 100 atoms (starting temperature 1200 K) at 0.7 K/ps, under 0.3 GPa, and another, PET-MAD, annealed them. VASP, in r²SCAN+rVV10 without spin, then relaxed each glass's atoms and volume at 0 K. The melts were cooled under a load, which was chosen to bring six trial glasses near their measured densities. So fast a quench leaves more disorder than a real glass has, and the composition may really crystallise or unmix.", "cell": "Number 6 of 6. One cell's values scatter about the glass's.", "atoms_in_the_cell": {"Ge": 44, "In": 12, "Se": 27, "Te": 18}, "structure": {"method": "A learned potential's quench, last relaxed in r²SCAN+rVV10 by our DFT code.", "cubic_cell_side_angstrom": 14.177, "positions_angstrom": {"Ge": [[11.27, 5.89, 10.67], [5.3, 0.91, 4.55], [3.54, 8.81, 5.61], [9.81, 0.74, 8.91], [11.11, 13.13, 10.54], [11.11, 10.85, 7.65], [11.92, 9.02, 2.67], [7.65, 3.92, 4.26], [3.93, 4.52, 12.82], [7.31, 13.67, 1.63], [1.19, 8.17, 5.05], [0.33, 1.1, 12.67], [3.26, 4.93, 4.19], [5.79, 1.55, 6.91], [4.38, 0.72, 8.9], [1.85, 5.6, 11.84], [3.85, 7.91, 1.1], [6.82, 8.86, 7.65], [8.11, 0.67, 7.05], [4.6, 7.64, 7.54], [7.12, 5.63, 1.61], [8.05, 12.64, 6.02], [4.27, 11.18, 5.61], [4.07, 11.48, 10.49], [3.21, 8.05, 9.62], [10.17, 11.51, 5.49], [2.34, 12.79, 5.62], [0.25, 8.71, 2.82], [4.39, 5.33, 6.57], [3.36, 13.13, 12.33], [0.08, 1.23, 5.06], [11.07, 8.5, 8.46], [6.85, 13.28, 4.0], [8.76, 8.95, 9.32], [8.98, 1.01, 13.19], [11.49, 4.27, 8.68], [6.28, 11.27, 7.12], [3.1, 0.15, 3.86], [8.91, 6.39, 11.52], [1.41, 7.35, 1.02], [3.81, 11.17, 1.24], [1.49, 6.08, 9.36], [0.32, 3.62, 11.87], [10.79, 3.08, 5.86]], "In": [[10.76, 12.2, 0.4], [6.34, 3.99, 11.83], [9.76, 5.74, 5.09], [5.86, 9.15, 13.82], [14.05, 11.76, 5.62], [9.42, 9.86, 3.62], [13.65, 5.12, 3.39], [1.06, 2.68, 7.25], [5.1, 1.12, 0.63], [10.69, 2.55, 11.95], [0.11, 11.66, 0.55], [14.04, 11.57, 10.9]], "Se": [[1.08, 5.75, 5.47], [9.22, 11.31, 9.13], [5.72, 11.71, 13.87], [8.74, 8.76, 11.77], [1.11, 10.92, 2.88], [9.35, 12.91, 12.41], [4.65, 5.54, 0.82], [3.07, 13.61, 1.56], [3.05, 2.51, 13.7], [8.58, 11.46, 1.57], [13.86, 9.28, 6.46], [1.77, 2.08, 3.51], [1.51, 13.97, 10.87], [5.72, 2.64, 2.96], [13.96, 3.91, 9.43], [9.19, 2.93, 9.81], [5.79, 12.66, 9.09], [1.21, 5.03, 1.48], [8.91, 1.75, 4.91], [7.06, 5.84, 10.11], [2.16, 11.07, 13.24], [12.53, 0.99, 11.01], [9.12, 1.1, 1.38], [5.53, 11.27, 3.56], [2.35, 0.01, 7.62], [13.0, 12.2, 8.16], [0.97, 7.6, 12.85]], "Te": [[11.83, 6.51, 6.99], [5.35, 9.18, 10.91], [2.23, 10.47, 8.9], [8.01, 8.15, 1.2], [3.33, 4.11, 8.68], [12.18, 9.7, 0.07], [12.24, 4.74, 12.89], [6.53, 1.15, 12.16], [8.5, 4.75, 13.59], [11.3, 6.39, 2.54], [6.7, 4.05, 6.86], [7.87, 8.05, 5.31], [12.39, 2.63, 3.7], [4.58, 7.4, 3.63], [12.56, 8.19, 10.55], [11.83, 1.09, 7.27], [11.92, 12.77, 4.08], [12.83, 14.0, 0.71]]}}, "density": {"method": "The volume that VASP's r²SCAN+rVV10 gave after the learned potential's quench.", "known_error": "It was about 4% under the measured density in 32 chalcogenide glasses and films.", "g_per_cm3": 5.25}, "thermal_conductivity": {"method": "Calculated by the harmonic theory of Allen and Feldman, in r²SCAN+rVV10 without spin, by our plane-wave PAW DFT code. That relaxed the cell's atoms again at its volume, to 0.003 eV/Å, and found its force constants by perturbation theory, at 300 eV and Γ. They were interpolated to 4×4×4 wavevectors. The long-ranged forces of the Born charges are left out in this cell, and the levels there are smeared by 0.05 eV. A mode's diffusivity sums its couplings to the others by the heat flux, and we gave that sum's delta function a Gaussian's standard deviation of 0.39 meV, which is four spacings of the lower half of the modes. The modes have Bose–Einstein statistics, and the structure is frozen at every temperature. Anharmonicity, the long free paths of sound waves, any electrons' heat and a film's interfaces are left out.", "known_error": "It usually reads low, and it failed its check on changes. For about 35 chalcogenide glasses and films at room temperature, it gave a median of about 0.75 of the measured value, and 0.6 to 1.15 for eight in ten. Most bulk selenides read about 0.7, as did Ge₂Sb₂Te₅, the best-measured film, while one laboratory's films and two Te-rich glasses mostly read high. It followed the changes among bulk Ge–Ga–Se glasses, but among like tellurides it did worse than assuming none. Other temperatures are unchecked, and many such glasses soften or crystallise below 600 K.", "at_300_k_w_per_m_k": 0.183, "along_x_y_and_z_at_300_k_w_per_m_k": [0.194, 0.188, 0.168], "by_temperature_w_per_m_k": {"100 K": 0.165, "150 K": 0.176, "200 K": 0.18, "250 K": 0.182, "300 K": 0.183, "400 K": 0.185, "500 K": 0.185, "600 K": 0.186}, "notes_on_the_results": {"cautions": ["Its response to a field was very uneven, or off by over 10% by the program's estimate, so it was run again without the field."]}}, "run_times": ["r²SCAN+rVV10 relaxation, perturbation theory with a field and Allen–Feldman sums in our DFT code (101 atoms): 1,069 s on 16 vCPUs (AMD EPYC).", "r²SCAN+rVV10 relaxation, perturbation theory and Allen–Feldman sums in our DFT code (101 atoms): 990 s on 16 vCPUs (AMD EPYC)."]}